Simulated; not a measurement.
{"formula": "Sc4BBr2Cl3", "space_group": "C2/m", "property": "plasma frequency and Fermi velocity", "method": {"name": "r²SCAN", "program": "The DFT code and BoltzTraP2 26.3.1", "known_error": "In our tests on 28 metals, its plasma frequencies missed the measured ones by 13% in the median and were mostly too high, most of all in the magnets Fe and FeSn, at 1.7 and 2.6 times the measured."}, "notes": ["BoltzTraP2 interpolated the bands from 791 irreducible k-points. The sums over the Fermi surface are at 300 K, without spin–orbit coupling. The plasma frequency is Drude's, unscreened. All electrons are taken to have one mean free path λ, which isn't calculated. Correlations that make electrons heavier are left out."], "caution": "Some of these results are doubtful; see the notes after them.", "values": {"plasma_frequency_eV": 2.08, "rms_fermi_velocity_1e5_m_per_s": 3.0, "resistivity_times_mean_free_path_1e-16_ohm_m2": 36.8, "lowest_plasma_frequency_eV": 0.63, "highest_plasma_frequency_eV": 3.4, "resistivity_times_mean_free_path_along_best_axis_1e-16_ohm_m2": 13.9, "resistivity_times_mean_free_path_along_worst_axis_1e-16_ohm_m2": 317}, "structure": {"cell": {"a": 16.758, "b": 3.604, "c": 7.393, "beta": 102.26}, "sites": [["Sc", "4i", 0.1395, 0, 0.0759], ["Sc", "4i", 0.5003, 0, 0.2129], ["B", "2a", 0, 0, 0], ["Br", "4i", 0.3282, 0, 0.1778], ["Cl", "2c", 0, 0, 0.5], ["Cl", "4i", 0.3409, 0, 0.6729]], "relaxed_in": "r²SCAN", "starting_structure": "a calculated one from the Open Quantum Materials Database"}, "ground_state": {"method": "r²SCAN", "program": "dft", "energy_above_hull_meV_per_atom": 5, "magnetic_order": "none"}, "notes_on_the_results": {"notes": ["The plasma frequency is 3.40 eV along b, 0.99 at 10° from c and 0.63 at 10° from the normal to the bc plane, with a root mean square of 2.08. On their own k-mesh, these sums have 0.40 states per eV and atom at the Fermi level.", "The resistivity times λ is 13.9 × 10⁻¹⁶ Ω m² along b, 155 at 15° from c and 317 at 15° from the normal to the bc plane, with a harmonic mean of 36.8.", "Its free electrons move almost only along one direction. Such a metal often opens a gap by a Peierls distortion, which needs a larger cell or less symmetry than the relaxation allows."]}, "run_times": {"this_property": ["r²SCAN single point with band energies, 5 runs (10 atoms, 240 k-points): from 5 s (bands at 112 k-points) to 33 s (bands at 320 k-points) on 16 vCPUs, summing to 85 s.", "BoltzTraP2, band interpolation and Boltzmann transport, 3 runs (10 atoms): from 3 s (2 bands, 112 irreducible k-points) to 4 s (2 bands, 791 irreducible k-points) on 4 vCPUs (AMD EPYC), summing to 10 s.", "Together these used 23 vCPU-minutes."]}}